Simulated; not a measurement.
{"formula": "CeRhAsN", "space_group": "P4/nmm", "property": "orbital make-up of the electronic states", "method": {"name": "r²SCAN, with Löwdin's projections of the states", "program": "our DFT code", "known_error": "In our tests on 61 crystals, our DFT code and VASP agreed within 0.05 eV on a centre and 1 point on a share nine times in ten, but another choice of orbitals often changes a share by 10 to 60% of itself, and typically moves a centre by 0.1 eV, or by 0.3 for an early metal's d and 0.7 for a metal's p."}, "notes": ["Our DFT code projects the states on free atoms' orbitals, made orthogonal by Löwdin's method, and our own script averages over energy, so counts and shares are approximate.", "A shell's centre is the mean energy of the middle 80% of its filled states, over all its element's atoms, and its marks are the means around their 10% and 90% points. Its count includes its share of the bonds, so a formally empty shell has one too.", "What a shell has below the lowest energy that is counted, as in the 2s bands of N, O and F, is left out, so its count can be short.", "Energies are from the Fermi level, and states are counted down to −12 eV, or −17 for As 4s. A shell may have gaps between its marks, so its centre is a mean and needn't be a level. Weight in a distant band can pull a mark far out, and the centre too.", "Densities of states are of both spins, and are converged to about 5%, except beside narrow peaks and in dips. Those at the Fermi level are averaged over about 0.1 eV, so beside a steep edge they take in its tail.", "The rest of the states lies in shells that aren't named, such as most elements' outer s, or in no orbital, as between the atoms. Most metals' empty p shells aren't projected on, so their neighbours' counts and shares take in part of that weight.", "The d shell of Ce is wide enough to take in part of the neighbours' states, so its weight in the filled states and at the Fermi level can be too high.", "These states are calculated without spin–orbit coupling, which would split Ce 4f.", "The remaining notes are on the crystal's structure and ground state.", "r²SCAN leaves the 4f electron of trivalent Ce at the Fermi level, which can make an insulator a metal. A partly filled 4f shell has several states in r²SCAN, and a calculation can end in one that is up to 0.1 eV per atom above the lowest."], "values": {"filled_shells": {"Ce 5d": {"electrons_per_atom": 1.7, "centre_eV": -3.46, "lower_mark_eV": -5.2, "upper_mark_eV": -2.0}, "Ce 4f": {"electrons_per_atom": 1.0, "centre_eV": -1.85, "lower_mark_eV": -3.3, "upper_mark_eV": -0.2}, "Rh 4d": {"electrons_per_atom": 8.2, "centre_eV": -3.45, "lower_mark_eV": -5.6, "upper_mark_eV": -1.7}, "As 4s": {"electrons_per_atom": 1.6, "centre_eV": -12.07, "lower_mark_eV": -12.8, "upper_mark_eV": -6.9}, "As 4p": {"electrons_per_atom": 3.4, "centre_eV": -4.35, "lower_mark_eV": -6.0, "upper_mark_eV": -1.4}, "N 2p": {"electrons_per_atom": 3.7, "centre_eV": -2.89, "lower_mark_eV": -3.9, "upper_mark_eV": -1.7}}, "states_at_the_fermi_level_per_eV_per_atom": 0.62, "mean_states_per_eV_per_atom_in_ranges_from_the_fermi_level": {"−1.5 to 0 eV": 0.23, "−0.3 to 0 eV": 0.35, "0 to 0.3 eV": 1.08, "0 to 1.5 eV": 2.45}, "shares_at_the_fermi_level_percent": {"Ce 4f": 43, "Rh 4d": 29, "As 4p": 16, "Ce 5d": 6, "N 2p": 1, "the rest": 4}, "states_at_the_fermi_level_per_eV_per_atom_of_its_element": {"Ce 5d": 0.15, "Ce 4f": 1.08, "Rh 4d": 0.72, "As 4s": 0.006, "As 4p": 0.4, "N 2p": 0.034}}, "structure": {"origin_choice": 2, "cell": {"a": 4.024, "c": 8.484}, "sites": [["Ce", "2c", 0.25, 0.25, 0.372], ["Rh", "2a", 0.75, 0.25, 0], ["As", "2c", 0.25, 0.25, 0.8379], ["N", "2b", 0.75, 0.25, 0.5]], "relaxed_in": "r²SCAN", "starting_structure": "a calculated one from the Alexandria database"}, "ground_state": {"method": "r²SCAN", "program": "our DFT code", "energy_above_hull_meV_per_atom": 0, "magnetic_order": "none"}, "repeats": [{"of": "the analysis of the shells", "report": ["Our own script projected VASP's r²SCAN states of our DFT code's structure on free atoms' orbitals, made orthogonal by Löwdin's method, so counts and shares are approximate.", "Filled states per atom, of the shells that this analysis covers, with their centre, and in brackets their mean energies around the 10% and the 90% mark: Ce 5d, 1.7 electrons at −3.44 eV (−5.25 to −1.98); Ce 4f, 1.0 electrons at −1.85 eV (−3.28 to −0.17); Rh 4d, 8.2 electrons at −3.44 eV (−5.56 to −1.70); As 4s, 1.6 electrons at −12.11 eV (−12.78 to −7.13); As 4p, 3.4 electrons at −4.35 eV (−5.99 to −1.44); N 2p, 3.7 electrons at −2.88 eV (−3.92 to −1.73).", "Energies are from the Fermi level, and states are counted down to −12 eV, or −17 for As 4s. A shell may have gaps between its marks, and a little weight in a distant band can pull either one far out. The d shell of Ce is wide enough to take in part of its neighbours' states, so its count can be too high."]}, {"of": "the analysis of the Fermi level", "report": ["Our own script projected VASP's r²SCAN states of our DFT code's structure on free atoms' orbitals, made orthogonal by Löwdin's method, so counts and shares are approximate.", "States at the Fermi level, per eV and per atom of each element: Ce 5d 0.153, Ce 4f 1.122, Rh 4d 0.719, As 4s 0.006, As 4p 0.395 and N 2p 0.033. So the states there are 6% Ce 5d, 44% Ce 4f, 28% Rh 4d, 16% As 4p, 1% N 2p and 4% in other orbitals. The d shell of Ce is wide enough to take in part of its neighbours' states, so its share can be too high.", "All the states, of both spins, per eV and atom: 0.632 at the Fermi level. Below it they average 0.354 over 0.3 eV and 0.232 over 1.5 eV, and above it 1.074 and 2.449.", "Within 1.5 eV of the Fermi level, and averaged over about 0.1 eV, that density is highest (6.35) at +0.60 eV, and stays above half of that from +0.43 to +0.78 eV. It is lowest (0.14) at −0.70 eV."]}], "notes_on_the_results": {"notes": ["Within 1.5 eV of the Fermi level the density of states, per eV and atom and averaged over about 0.1 eV, is highest (6.44) at +0.60 eV. It stays above half of that from +0.43 to +0.78 eV. Within 1.5 eV of the Fermi level it is lowest (0.14) at −0.70 eV."]}, "run_times": {"this_property": ["Our DFT code, r²SCAN single point with density of states (8 atoms, 405 k-points, 2,048-point k-mesh for the density of states): 23 s on 16 vCPUs (Intel Xeon)."]}}